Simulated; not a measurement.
{"series": "surface segregation, as the crystal changes (dopant: Pb; face: (001)-2×1; cover: Cl)", "what_changes": "the crystal", "about": "These values are gathered from the members' own records, and the series may have further members that aren't given here. A pair of members is compared in the methods that have both. The methods disagree on it if two put it in opposite orders, each by more than any stated margin, and it's otherwise too close to tell if one is within that margin. Signs are counted likewise. A percentage is null where the mean size is within the margin. Agreement between methods doesn't show that they're right.", "quantities": [{"quantity": "the segregation energy from a deep layer to the lowest site in the outermost layer of the atoms that it replaces, with any cover left in place, in eV", "methods_and_checks": ["Plane-wave PAW DFT on slabs in the DFT code, with no zero-point terms. The structures were relaxed with r²SCAN+rVV10, and any other method is a single point on those. This sort of step missed our check against measurements. Against 6 measured segregation enthalpies on Si(001) and Ge(001), r²SCAN+rVV10 was off by 0.29 eV on average (53% of their mean size), and too low in 4. On the same structures the error was 0.30 eV (53%) in HSE06-D3(BJ), 0.26 eV (47%) in rev-vdW-DF2, 0.28 eV (51%) in RPBE. Of 9 differences over 0.3 eV between those cases, r²SCAN+rVV10 had the right sign in 8, and was off by 0.39 eV (72%) on average. The references are all one laboratory's, from growth that may not have reached equilibrium, and no compound was checked. RPBE has no dispersion term, so can put a state that dispersion binds, as it does a large adsorbed molecule, far too high. The methods' agreement is therefore also counted without it. "], "members": [{"member": "Ge, in a cell of four dimers", "r²SCAN+rVV10": -0.2, "HSE06-D3(BJ)": -0.1, "rev-vdW-DF2": -0.23, "RPBE": -0.25}, {"member": "Si", "r²SCAN+rVV10": -0.06, "HSE06-D3(BJ)": 0.05, "rev-vdW-DF2": -0.12, "RPBE": -0.16, "ωB97M-V": 0.12}], "agreement": {"margin": 0.03, "all methods but RPBE": {"on_each_member's_sign": {"agree": 1, "disagree": 1}, "on_each_pair's_order": {"agree": 1, "disagree": 0}}, "all methods": {"on_each_member's_sign": {"agree": 1, "disagree": 1}, "on_each_pair's_order": {"agree": 1, "disagree": 0}}, "HSE06-D3(BJ) against r²SCAN+rVV10": {"on_each_member's_sign": {"agree": 1, "disagree": 1}, "on_each_pair's_order": {"agree": 1, "disagree": 0}, "mean_difference": 0.105, "mean_absolute_difference_as_percent_of_the_mean_size": 80.8, "mean_absolute_difference_in_changes_between_members_as_percent_of_their_mean_size": 7.1}, "rev-vdW-DF2 against r²SCAN+rVV10": {"on_each_member's_sign": {"agree": 2, "disagree": 0}, "on_each_pair's_order": {"agree": 1, "disagree": 0}, "mean_difference": -0.045, "mean_absolute_difference_as_percent_of_the_mean_size": 34.6, "mean_absolute_difference_in_changes_between_members_as_percent_of_their_mean_size": 21.4}, "RPBE against r²SCAN+rVV10": {"on_each_member's_sign": {"agree": 2, "disagree": 0}, "on_each_pair's_order": {"agree": 1, "disagree": 0}, "mean_difference": -0.075, "mean_absolute_difference_as_percent_of_the_mean_size": 57.7, "mean_absolute_difference_in_changes_between_members_as_percent_of_their_mean_size": 35.7}}}, {"quantity": "the segregation energy from a deep layer to the lowest site in the second outermost layer of the atoms that it replaces, with any cover left in place, in eV", "methods_and_checks": ["Plane-wave PAW DFT on slabs in the DFT code, with no zero-point terms. The structures were relaxed with r²SCAN+rVV10, and any other method is a single point on those. This sort of step missed our check against measurements. Against 6 measured segregation enthalpies on Si(001) and Ge(001), r²SCAN+rVV10 was off by 0.29 eV on average (53% of their mean size), and too low in 4. On the same structures the error was 0.30 eV (53%) in HSE06-D3(BJ), 0.26 eV (47%) in rev-vdW-DF2, 0.28 eV (51%) in RPBE. Of 9 differences over 0.3 eV between those cases, r²SCAN+rVV10 had the right sign in 8, and was off by 0.39 eV (72%) on average. The references are all one laboratory's, from growth that may not have reached equilibrium, and no compound was checked. RPBE has no dispersion term, so can put a state that dispersion binds, as it does a large adsorbed molecule, far too high. The methods' agreement is therefore also counted without it. "], "members": [{"member": "Ge, in a cell of four dimers", "r²SCAN+rVV10": -0.16, "HSE06-D3(BJ)": -0.11, "rev-vdW-DF2": -0.16, "RPBE": -0.12}, {"member": "Si", "r²SCAN+rVV10": -0.22, "HSE06-D3(BJ)": -0.16, "rev-vdW-DF2": -0.23, "RPBE": -0.19, "ωB97M-V": -0.18}], "agreement": {"margin": 0.03, "all methods but RPBE": {"on_each_member's_sign": {"agree": 2, "disagree": 0}, "on_each_pair's_order": {"agree": 1, "disagree": 0}}, "all methods": {"on_each_member's_sign": {"agree": 2, "disagree": 0}, "on_each_pair's_order": {"agree": 1, "disagree": 0}}, "HSE06-D3(BJ) against r²SCAN+rVV10": {"on_each_member's_sign": {"agree": 2, "disagree": 0}, "on_each_pair's_order": {"agree": 1, "disagree": 0}, "mean_difference": 0.055, "mean_absolute_difference_as_percent_of_the_mean_size": 28.9, "mean_absolute_difference_in_changes_between_members_as_percent_of_their_mean_size": 16.7}, "rev-vdW-DF2 against r²SCAN+rVV10": {"on_each_member's_sign": {"agree": 2, "disagree": 0}, "on_each_pair's_order": {"agree": 1, "disagree": 0}, "mean_difference": -0.005, "mean_absolute_difference_as_percent_of_the_mean_size": 2.6, "mean_absolute_difference_in_changes_between_members_as_percent_of_their_mean_size": 16.7}, "RPBE against r²SCAN+rVV10": {"on_each_member's_sign": {"agree": 2, "disagree": 0}, "on_each_pair's_order": {"agree": 1, "disagree": 0}, "mean_difference": 0.035, "mean_absolute_difference_as_percent_of_the_mean_size": 18.4, "mean_absolute_difference_in_changes_between_members_as_percent_of_their_mean_size": 16.7}}}]}